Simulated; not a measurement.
{"formula": "Cs2BaThS4", "space_group": "P2/m", "property": "refractive index and optical absorption", "method": {"name": "r²SCAN+rVV10 by independent particles, moved to HSE06's gap, without excitons, local fields, phonons or spin–orbit coupling", "program": "dft", "known_error": "In our tests on 54 crystals with direct gaps over 1.2 eV, it missed the refractive index measured below the gap by 3% on average, while Abbe numbers were about a quarter too high, and absorption near the edge was often only half the measured."}, "notes": ["The onsets share the error of HSE06's gap. In our tests on 150 semiconductors to which it gave 1 to 4 eV, HSE06 missed the measured gap by 0.3 eV on average, and was up to about 1 eV too narrow in ionic ones.", "The remaining notes are on the crystal's structure and ground state.", "The gap in r²SCAN+rVV10 is typically 20 to 30% too narrow, by our tests."], "structure": {"cell": {"a": 7.734, "b": 4.359, "c": 8.4, "beta": 107.38}, "sites": [["Cs", "1a", 0, 0, 0], ["Cs", "1e", 0.5, 0.5, 0], ["Ba", "1f", 0, 0.5, 0.5], ["Th", "1g", 0.5, 0, 0.5], ["S", "2m", 0.2674, 0, 0.6932], ["S", "2n", 0.296, 0.5, 0.3117]], "relaxed_in": "r²SCAN+rVV10", "starting_structure": "a calculated one from the Alexandria database"}, "values": {"refractive_index_at_long_wavelengths": 2.1, "electronic_permittivity": 4.39, "refractive_index_at_589_nm": 2.19, "refractive_index_at_589_nm_by_polarisation": {"at 38° from c": 2.13, "along b": 2.21, "at 20° from a": 2.23}, "birefringence_at_long_wavelengths": 0.085, "birefringence_at_589_nm": 0.105, "abbe_number": 15, "onset_of_direct_absorption_at_1_per_μm_eV": 3.49, "onset_above_band_gap_eV": 0.48, "onset_of_direct_absorption_at_10_per_μm_eV": 3.85, "direct_absorption_at_589_nm_per_μm": 0, "efficiency_of_an_ideal_solar_cell_0.5_μm_thick_by_direct_absorption_percent": 1.8}, "ground_state": {"method": "r²SCAN+rVV10", "program": "dft", "energy_above_hull_meV_per_atom": 0, "magnetic_order": "none"}, "notes_on_the_results": {"notes": ["Every transition is moved up by 0.57 eV, which makes the least direct gap 3.03 eV, as in HSE06. The band gap in HSE06 is 3.00 eV, and without phonons nothing is absorbed between the two.", "The transition across r²SCAN+rVV10's least direct gap, at Γ, is weak: its Kane energy 2|p|²/m is 0.09 eV, as a mean over polarisations. The first transition at that point whose mean Kane energy is 1 eV or more lies 0.75 eV higher.", "Direct absorption that is under 1 per μm, but can still matter in a thick piece, begins at the least direct gap of 3.03 eV.", "Some polarisation reaches 1 per μm at 3.28 eV, and at 3.60 eV all of them do, a spread of 0.32 eV. The first polarisation lies at 53° from c and the last along b, 90° apart. In between, the strongest absorption falls back to 1.5 per μm, at 3.50 eV.", "Up to 10 eV, the mean ε₂, smoothed by 0.1 eV, has peaks of 5.2 at 5.2 eV and 5.9 at 8.1 eV.", "Sunlight (AM1.5G) offers 1.8 mA/cm² above the band gap of 3.00 eV, of which a film 500 nm thick on a mirror, with no reflection at its front, absorbs 0.7. With only the radiative loss of a perfect absorber with that gap, a film's efficiency would be 1.8%."]}, "run_times": {"this_property": ["HSE06 single point with band energies (8 atoms, 48 k-points, bands at 5 k-points): 18 s on 16 vCPUs (AMD EPYC).", "r²SCAN+rVV10 single point with independent-particle optics (8 atoms, 72 k-points, 36-point k-mesh for the optics, 96 bands, k·p interpolation between the k-points): 43 s on 4 vCPUs (AMD EPYC).", "r²SCAN+rVV10 single point with independent-particle optics (8 atoms, 72 k-points, 1 k-point for the optics, 34 empty bands): 29 s on 4 vCPUs (Intel Xeon).", "Together these used 9.6 vCPU-minutes."]}}